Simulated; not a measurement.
{"formula": "Ru2Si3", "space_group": "Pbcn", "property": "quasiparticle band gap", "method": {"name": "G₀W₀ from r²SCAN with the DFT code's correction for the incomplete basis, without phonons or spin–orbit coupling, but for the values that name the coupling", "program": "The DFT code, with the basis correction from", "known_error": "In our tests on 13 compounds of Ru, Pd, Os, Ir or Pt, G₀W₀ from r²SCAN with the basis correction and the self-energy's diagonal alone missed 8 measured band gaps by 0.1 eV on average (by 13% in the median) and by 0.3 at worst, and was too wide in 5 and too narrow in 3. It lay from 0.12 eV below to 0.54 eV above the 5 measured optical gaps, which excitons can lower, and differed from them by 10% in the median. Spin–orbit coupling was included in those tests."}, "notes": ["For the gap with spin–orbit coupling, each band edge is moved as the coupling moves it in r²SCAN."], "caution": "The crystal's structure or ground state is in some doubt; see the notes after the results.", "structure": {"cell": {"a": 11.084, "b": 8.946, "c": 5.536}, "sites": [["Ru", "4c", 0, 0.0399, 0.25], ["Ru", "4c", 0, 0.5761, 0.25], ["Ru", "8d", 0.2456, 0.1877, 0.2372], ["Si", "8d", 0.0739, 0.2062, 0.9428], ["Si", "8d", 0.1328, 0.3972, 0.3964], ["Si", "8d", 0.1792, 0.0631, 0.5869]], "relaxed_in": "r²SCAN", "starting_structure": "a calculated one from the Materials Project"}, "values": {"band_gap_eV": 0.92, "gap_type": "direct", "valence_top_at": "Γ", "conduction_bottom_at": "Γ", "least_direct_gap_eV": 0.92, "numerical_error_eV": 0.25, "quasiparticle_weight_at_valence_top": 0.79, "quasiparticle_weight_at_conduction_bottom": 0.75, "gap_between_the_same_states_in_r²SCAN_eV": 0.66, "gap_between_the_same_states_with_bare_exchange_eV": 5.3, "band_gap_with_spin_orbit_eV": 0.92, "least_direct_gap_with_spin_orbit_eV": 0.92}, "measured": ["The measured band gap is 0.84 eV, a direct gap, at an unstated temperature, by photothermal deflection spectroscopy, on a single crystal, taken here to be of the form with space group Pbcn (Lenssen et al., Journal of Applied Physics, 2001).", "A measured gap includes the effects of vibrations and of spin–orbit coupling, which usually narrow it, and an optical one is lower again by the exciton's binding. Where the gap is indirect, a value that isn't said to be direct or indirect may be the lowest direct gap.", "Measured: band gap 0.7 eV (orthorhombic, resistivity vs temperature).", "Measured: band gap 0.7 eV (low-temperature, thermal gap, approximate).", "Measured: band gap 0.7 eV (orthorhombic, bulk sample, from intrinsic conduction, high-temperature resistivity).", "Measured: band gap 1.08 eV (orthorhombic, single crystal, from intrinsic conduction, high-temperature resistivity)."], "ground_state": {"method": "r²SCAN", "program": "dft", "energy_above_hull_meV_per_atom": 0, "band_gap_eV": 0.66, "magnetic_order": "none"}, "notes_on_the_results": {"notes": ["On 12 k-points, with the screening and the empty bands cut off at 100 eV, G₀W₀'s gap is an unconverged 1.32 eV between the final edge states. Extrapolating the mesh, from 4 and 12 points, changes that by 0.00 eV. The DFT code's own correction for the incomplete basis, taken from two further runs on that finer mesh, one without it and one with it and with the program's own choice of bands and screening cutoff, changes it by −0.40 eV. The numerical error is about ±0.25 eV, mostly from the basis. The basis's share of that error isn't measured for this crystal, but is taken as 40% of the correction, and at least 0.25 eV.", "The compact d levels of Ru converge very slowly with the basis in GW, so where they form a band edge, the gap rests on the DFT code's correction for that basis, and may be off by a few tenths of an eV. Its accuracy isn't established for Ru, where the error may be larger.", "Spin–orbit coupling changes r²SCAN's gap by under 0.02 eV.", "As is usual, this G₀W₀ takes only the self-energy's diagonal, and linearises the quasiparticle equation. The weights Z are from the runs without the basis correction.", "The DFT code gives the quasiparticle levels and their correction for the basis, and our own scripts extrapolate them in k-points and interpolate them onto a denser mesh of k-points.", "The remaining notes are on the crystal's structure and ground state.", "Learned potentials relaxed some other structures of this formula and put them higher, and DFT didn't calculate them, so one may still be lower."]}, "run_times": {"this_property": ["G₀W₀@r²SCAN quasiparticle energies with their ground state (40 atoms, 4 k-points, 1,423 bands, 100 eV screening cutoff): 95 s on 4 vCPUs (AMD EPYC).", "G₀W₀@r²SCAN quasiparticle energies with their ground state (40 atoms, 12 k-points, 1,423 bands, 100 eV screening cutoff): 89 s on 16 vCPUs (AMD EPYC).", "r²SCAN single point with band energies (40 atoms, 54 k-points, bands at 5 k-points): 28 s on 16 vCPUs (AMD EPYC).", "G₀W₀@r²SCAN quasiparticle energies without the basis correction, with their ground state (40 atoms, 12 k-points, 1,423 bands, 100 eV screening cutoff): 5.3 min on 16 vCPUs (Intel Xeon).", "G₀W₀@r²SCAN quasiparticle energies with the basis correction, with their ground state (40 atoms, 12 k-points, 903 bands, 101 eV screening cutoff): 3.1 min on 16 vCPUs (Intel Xeon).", "r²SCAN+SOC single point with band energies (40 atoms, 45 k-points, with a search for the band edges over many further k-points): 60 s on 16 vCPUs (AMD EPYC).", "Together these used 3.1 vCPU-hours."]}}